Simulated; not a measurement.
{"formula": "CsAg2I3", "space_group": "Pnma", "property": "effective masses", "method": {"name": "r²SCAN+rVV10 without spin–orbit coupling or phonons, as the bare bands' conductivity masses, averaged over each edge's carriers at 300 K", "program": "The DFT code and BoltzTraP2 26.3.1", "known_error": "We have no test on bands as narrow as its holes', whose masses depend strongly on the functional, and whose real carriers often hop as small polarons, while in our tests the electrons' masses of 12 semiconductors were 8% off HSE06's."}, "notes": ["A carrier's mass is the harmonic mean over directions.", "The distance to the next band is the least at one k-point, among the states within 0.1 eV of the edge.", "Spin–orbit coupling on its heavy atoms can change the masses markedly.", "The remaining notes are on the crystal's structure and ground state.", "r²SCAN+rVV10 puts Cu's and Ag's filled d levels too high, so such a compound's gap is typically 1 to 2 eV too narrow, and can close.", "With spin–orbit coupling a gap in r²SCAN+rVV10 is usually too narrow, so it needn't be nearer the real one than the gap without."], "caution": "The crystal's structure or ground state is in some doubt; see the notes after the results.", "values": {"electron_mass_mₑ": 0.32, "electron_masses_by_direction_mₑ": {"along a": 0.3, "along c": 0.3, "along b": 0.38}, "electron_density_of_states_mass_mₑ": 0.31, "effective_density_of_conduction_states_at_300_K_per_cm3": 4.4e+18, "conduction_bottom_at": "Γ", "distance_to_the_next_conduction_band_eV": 0.91, "hole_mass_mₑ": 3.5, "hole_masses_by_direction_mₑ": {"along a": 2.7, "along c": 3.2, "along b": 5.5}, "hole_density_of_states_mass_mₑ": 5.0, "effective_density_of_valence_states_at_300_K_per_cm3": 2.8e+20, "valence_top_at": "Γ", "distance_to_the_next_valence_band_eV": 0.0}, "structure": {"cell": {"a": 13.632, "b": 5.891, "c": 11.509}, "sites": [["Cs", "4c", 0.1859, 0.25, 0.0364], ["Ag", "8d", 0.0072, 0.0012, 0.3302], ["I", "4c", 0.1185, 0.25, 0.5123], ["I", "4c", 0.3314, 0.25, 0.745], ["I", "4c", 0.4038, 0.25, 0.3379]], "relaxed_in": "r²SCAN+rVV10", "starting_structure": "a measured one from the Crystallography Open Database"}, "ground_state": {"method": "r²SCAN+rVV10", "program": "dft", "energy_above_hull_meV_per_atom": 0, "magnetic_order": "none"}, "notes_on_the_results": {"notes": ["The remaining notes are on the crystal's structure and ground state.", "The crystal's relaxation moved far from the starting structure.", "The ground state's band edges weren't searched for again with spin–orbit coupling, so its gap with that may be too wide."]}, "run_times": {"this_property": ["r²SCAN+rVV10 single point with band energies, 6 runs (24 atoms, 12 k-points): from 18 s (bands at 18 k-points) to 3.4 min (bands at 320 k-points) on 16 vCPUs (AMD EPYC), summing to 11 min.", "BoltzTraP2, band interpolation and Boltzmann transport (24 atoms, 11 bands, 482 irreducible k-points): 11 s on 4 vCPUs (AMD EPYC).", "Together these used 2.8 vCPU-hours."]}}